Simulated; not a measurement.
{"formula": "Rb2RuBr2F4", "space_group": "P-1", "property": "relaxed structure and formation energy", "method": {"name": "r²SCAN", "program": "dft", "known_error": "On oxides and halides in our tests, it missed measured formation enthalpies by 0.07 eV per atom and volumes by 1% on average. Its competing phases and elements may have used any of our builds. Put on one zero, their energies agreed within 0.13 meV per atom in nine of ten, but about one magnetic run in fifty ended in another state."}, "notes": ["A learned potential took the relaxation's first steps, and DFT finished it. No distortion of lower symmetry was looked for, except any that an order of spins or orbitals brings, so the crystal may be unstable against one.", "The hull is built from a list of measured and predicted phases of these elements, in the same method. Most of those were relaxed by a learned potential and then loosely by DFT, which in a few left the potential's cell as it was.", "In our tests the cohesive energies of 22 transition metals missed by 0.4 eV per atom on average, and a compound carries its elements' errors in proportion.", "A label such as F1 counts that element's sites, in the structure's order.", "The formation energy is relative to bcc Rb, hcp Ru, solid Br₂ and F₂ molecules.", "Our list of phases has no other structure of this formula, so none was compared.", "Its gap is called direct or indirect in the zone of the magnetic cell, which is 4 times as large as the crystal's primitive cell and folds its bands.", "The calculation leaves out spin–orbit coupling, which is strong on Ru, and can change or remove the moments, and with them the order and any gap.", "r²SCAN can choose the wrong magnetic order, or give one to a crystal that really has none."], "caution": "Some of these results are doubtful; see the notes after them.", "structure": {"cell": {"a": 6.18, "b": 6.695, "c": 6.753, "alpha": 115.5, "beta": 95.33, "gamma": 116.01}, "sites": [["Rb", "2i", 0.2644, 0.5495, 0.8103], ["Ru", "1a", 0, 0, 0], ["Br", "2i", 0.2717, 0.0512, 0.3365], ["F", "2i", 0.1979, 0.3781, 0.1328], ["F", "2i", 0.2348, 0.9765, 0.8424]], "relaxed_in": "r²SCAN", "before_relaxation": {"source": "a calculated one from the Alexandria database", "space_group": "I4/mmm", "cell": {"a": 7.012, "c": 8.751}, "sites": [["Rb", "4d", 0, 0.5, 0.25], ["Ru", "2a", 0, 0, 0], ["Br", "4e", 0, 0, 0.2858], ["F", "8h", 0.1975, 0.1975, 0]]}}, "values": {"formation_energy_eV_per_atom": -2.098, "energy_above_hull_meV_per_atom": 29, "cohesive_energy_eV_per_atom": 3.65, "band_gap_eV": 0.63, "gap_is_direct": true, "least_direct_gap_eV": 0.63, "density_g_per_cm3": 3.97, "volume_Å3_per_atom": 23.62, "magnetic_order": "antiferromagnetic", "kind_of_order_is_decided_in_this_method": true, "net_moment_μB_per_formula_unit": 0.0, "dimensions_of_bonding": 3, "is_polar": false, "nearest_neighbours_Å": {"Ru–F": 1.9, "Ru–Br": 2.49, "Rb–F": 2.85}, "neighbours": {"Rb": "5 F at 2.85 to 3.13 Å and 3 Br (1 at 3.51, 1 at 3.52 and 1 at 3.53 Å) [1 more Br at 3.67 Å]", "Ru": "4 F (2 at 1.90 and 2 at 1.96 Å) and 2 Br at 2.49 Å [RuF₄Br₂ octahedron]", "Br": "1 Ru at 2.49 Å and 3 Rb (1 at 3.51, 1 at 3.52 and 1 at 3.53 Å)", "F1": "1 Ru at 1.96 Å and 3 Rb (1 at 2.85, 1 at 3.10 and 1 at 3.13 Å)", "F2": "1 Ru at 1.90 Å and 2 Rb at 2.86 and 2.96 Å"}, "shortest_distances_of_other_pairs_Å": {"Rb–Ru": 3.85}, "lowest_mixture_of_other_formulas": [{"formula": "Rb2RuF6", "space_group": "P-3m1", "share_of_atoms": 0.667, "formation_energy_eV_per_atom": -2.604, "structure_is_from": "OQMD"}, {"formula": "Rb2RuBr6", "space_group": "I4/mmm", "share_of_atoms": 0.333, "formation_energy_eV_per_atom": -1.174, "structure_is_from": "Alexandria"}], "energy_above_that_mixture_meV_per_atom": 29}, "notes_on_the_results": {"notes": ["The crystal's relaxation began in space group I4/mmm with 9 atoms in the primitive cell, and didn't keep that symmetry.", "Without a U, the gap in r²SCAN of a compound with moments on an open d shell can be several times too narrow."]}, "run_times": {"relaxation_and_ground_state": ["The learned potential PET-MAD, first guess at the structure, which DFT may not use (9 atoms): 12 s on 4 vCPUs (AMD EPYC).", "r²SCAN single point, 8 runs (spin-polarised): from 14 s (9 atoms, 75 k-points, light settings) to 53 s (9 atoms, 432 k-points) on 4 vCPUs (Intel Xeon), summing to 3.6 min.", "r²SCAN relaxation (9 atoms, 192 k-points, spin-polarised, 5 steps): 37 s on 16 vCPUs (Intel Xeon).", "r²SCAN single point, 4 runs (9 atoms): from 8 s (5×5×5 k-mesh, light settings) to 26 s (6×6×6 k-mesh, spin-polarised) on 4 vCPUs (Intel Xeon), summing to 58 s.", "r²SCAN single point, 6 runs (spin-polarised): from 8 s (18 atoms, 64 k-points, light settings) to 98 s (36 atoms, 54 k-points) on 16 vCPUs (Intel Xeon), summing to 4.6 min.", "r²SCAN relaxation, 5 runs (spin-polarised): from 18 s (18 atoms, 63 k-points, 6 steps) to 4.0 min (36 atoms, 32 k-points, 17 steps) on 16 vCPUs, summing to 6.3 min.", "r²SCAN single point with band energies, 2 runs (36 atoms, 54 k-points, spin-polarised): 2.4 min (bands at 102 k-points) and 3.1 min (bands at 60 k-points) on 16 vCPUs (Intel Xeon).", "Together these used 4.9 vCPU-hours."]}}